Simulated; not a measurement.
{"formula": "GaP", "space_group": "F-43m", "property": "a dopant's or impurity's charge states, levels and formation energy", "of": {"defect": "In on Ga's site"}, "series": ["Guests on Ga's site in GaP (F-43m)", "In on Ga's site in different crystals"], "results": {"r²SCAN": {"method": {"name": "r²SCAN supercell at one k-point, searched from several starting structures in PBEsol, corrected for its size, and set against HSE06's band edges, with the energies of the states that are stable or nearly so from a larger supercell of 128 atoms", "program": "VASP 6.6.1 for the supercells and the alignment of the band edges, and our DFT code for the host's permittivities, gap in HSE06 and competing phases, with our own scripts for the search, the relaxations and the size correction", "known_error": "As it's run here, against 16 measured levels of s and p elements on a site (12 in Si or Ge), this method was 0.09 eV off on average, or 7% of the gap (34% at worst), where guessing mid-gap is 31% off. That passed our mark. It gave no value for 2 more. The tests of the method as it's run here weren't blind: the calculation, and our rules for which values count, were refined after results on those cases had been seen, though nothing was fitted to them. Formation energies were checked only for 8 interstitial 3d metals in Si, and were 0.43 eV (16%) from measured ones on average, and mostly too low.", "formation_energies": "They are VASP's, all shifted by under 0.01 eV, which is our DFT code's difference from it on single points at a charge of 0, each with its own elements. That is because VASP's PAW files here are lighter."}, "values": {"host_band_gap_in_HSE06_eV": 2.26, "stable_charges": [0], "transition_levels": [], "formation_energy_with_fermi_level_at_valence_band_top_eV": {"0": 0.23}, "formation_energy_with_fermi_level_in_mid_gap_eV": 0.23, "growth_for_these_energies": {"favours_the_defect": "most", "chemical_potentials_from_elements_at_0_K_eV": {"In": -0.76, "Ga": -1.05}, "in_equilibrium_with": ["solid InP from the Materials Project"]}}, "bader_charges": {"method": "Bader's partition of r²SCAN's density in our DFT code, on VASP's structures and spins, in units of e. They are usually much smaller than formal charges.", "by_the_cell's_charge": {"0": {"guest": 0.95, "atom_that_it_replaces": 0.92, "nearest_neighbours": [{"element": "P", "count": 4, "mean_charge": -0.94, "in_the_perfect_crystal": -0.92}]}}}, "second_code": {"method": "Our DFT code repeated the stable states in r²SCAN as single points on VASP's structures and spins, with its own PAW files and its own energies of the elements. It then searched each for a lower electronic state, with the spin free and the atoms held. The structures, the band edges, any change in a larger supercell and any hydrogen-like estimate are taken from the first calculation, so those aren't checked.", "formation_energy_from_the_elements_in_mid_gap": {"VASP_eV": 0.53, "dft_eV": 0.53, "difference_as_percent": 0.2}, "search_by_charge": {"0": "It found no state more than 0.05 eV lower."}}}, "HSE06": {"method": {"name": "HSE06 supercell at one k-point, with the atoms relaxed from where r²SCAN left them after a search in PBEsol, and corrected for its size, with r²SCAN's changes of energy in a larger supercell of 128 atoms", "program": "Our DFT code, after the semilocal runs in VASP 6.6.1, with our own scripts for the search, the relaxations and the size correction", "known_error": "As it's run here, against 18 measured levels of s and p elements on a site (13 in Si or Ge), this method was 0.08 eV off on average, or 9% of the gap (36% at worst), and mostly too high, where guessing mid-gap is 32% off. That passed our mark. The tests of the method as it's run here weren't blind: the calculation, and our rules for which values count, were refined after results on those cases had been seen, though nothing was fitted to them."}, "values": {"host_band_gap_eV": 2.26, "stable_charges": [0], "transition_levels": []}}, "DD-RSH-CAM": {"method": {"name": "DD-RSH-CAM supercell at one k-point, with the atoms relaxed from where r²SCAN left them after a search in PBEsol, and corrected for its size, with r²SCAN's changes of energy in a larger supercell of 128 atoms", "program": "Our DFT code, after the semilocal runs in VASP 6.6.1, with our own scripts for the search, the relaxations and the size correction", "known_error": "As it's run here, against 16 measured levels of s and p elements on a site (13 in Si or Ge), this method was 0.10 eV off on average, or 10% of the gap (42% at worst), and mostly too high, where guessing mid-gap is 31% off. That passed our mark. It gave no value for 2 more. The tests of the method as it's run here weren't blind: the calculation, and our rules for which values count, were refined after results on those cases had been seen, though nothing was fitted to them."}, "values": {"host_band_gap_eV": 2.31, "stable_charges": [0], "transition_levels": []}}}, "agreement": "The functionals r²SCAN, HSE06 and DD-RSH-CAM agree that this defect stays neutral, with no donor or acceptor level. These results aren't independent: the hybrids start from r²SCAN's structures and spins, or from each other's, and try no other charge, and r²SCAN takes HSE06's band edges.", "formation_energy_from_the_elements_in_mid_gap": {"about": "The guest comes from its element at 0 K, and any atom that it replaces returns to its own, so no compound limits their chemical potentials. The Fermi level is in the middle of HSE06's gap, and each method has its own lowest charge there. The elements have r²SCAN's structures and magnetic orders in each method, but for weak moments and moves worth under 0.05 eV, and any change that r²SCAN found in a larger supercell is added in each. Unless it's noted otherwise, the r²SCAN and rev-vdW-DF2 values are VASP's, shifted by our DFT code's difference from it on single points in r²SCAN. The HSE06 value comes from the same code and supercells as its levels, with no dispersion forces. The rev-vdW-DF2 value comes from single points in VASP on r²SCAN's structures and spins, at each charge within 0.5 eV of the lowest in r²SCAN. HSE06's and rev-vdW-DF2's formation energies haven't been checked against measurements.", "r²SCAN": {"program": "VASP, shifted towards our DFT code", "charge": 0, "energy_eV": 0.53}, "HSE06": {"program": "our DFT code", "charge": 0, "energy_eV": 0.63, "by_charge_with_fermi_level_at_valence_band_top_eV": {"0": 0.63}}, "rev-vdW-DF2": {"program": "VASP, shifted towards our DFT code", "charge": 0, "energy_eV": 0.7}, "agreement": {"on_the_sign": "they agree", "spread_eV": 0.17, "spread_as_percent_of_the_mean_size": 27}}, "explaining_quantities": {"about": "These are for the first supercell, and the charges that came out stable, except those whose energy is only an estimate. Each functional relaxes from the last one's structure, and stops once it's predicted to gain under 8 meV more (16 in r²SCAN, after its first step), so distances may be a few hundredths of an Å off its own minimum, or still the last one's. One k-point can split bonds that should be equal, by as much as 6% for a soft centre in a narrow gap, and so a splitting of that size doesn't show a real distortion. A guest's move off its site may be false too. Orbitals are Kohn–Sham ones at the supercell's one k-point, which misses the band edges, and count from that functional's own valence-band top with no correction for the cell's charge, so they aren't transition levels. The nearest atoms needn't all be bonded.", "host_band_edges_on_r²SCAN's_structure_with_the_mean_potentials_aligned": {"r²SCAN": {"valence_band_top_eV": 0.0, "conduction_band_bottom_eV": 1.85}, "HSE06": {"valence_band_top_eV": -0.25, "conduction_band_bottom_eV": 2.01}}, "host_static_permittivity_in_r²SCAN_principal_values": [11.4, 11.4, 11.4], "r²SCAN": {"moments_and_shares": "within VASP's atomic spheres", "nearest_atoms_of_the_replaced_atom_Å": {"P": [2.36, 2.36, 2.36, 2.36]}, "by_charge": {"0": {"no_atom_moved_in_this_functional": true, "nearest_atoms_Å": {"P": [2.49, 2.49, 2.5, 2.5]}, "guest_off_its_site_Å": 0.04, "largest_move_of_a_host_atom_Å": 0.16, "the_cell's_moment_μB": 0, "highest_filled_orbital": {"eV": -0.09, "percent_on_the_guest": 2}, "lowest_empty_orbital": {"eV": 2.25, "percent_on_the_guest": 2}}}}, "HSE06": {"moments_and_shares": "Hirshfeld's and Voronoi's, in our DFT code", "nearest_atoms_of_the_replaced_atom_Å": {"P": [2.36, 2.36, 2.36, 2.36]}, "by_charge": {"0": {"nearest_atoms_Å": {"P": [2.47, 2.48, 2.48, 2.48]}, "guest_off_its_site_Å": 0.02, "largest_move_of_a_host_atom_Å": 0.13, "the_cell's_moment_μB": 0, "highest_filled_orbital": {"eV": -0.16, "percent_on_the_guest": 1}, "lowest_empty_orbital": {"eV": 2.69, "percent_on_the_guest": 1}}}}, "DD-RSH-CAM": {"moments_and_shares": "Hirshfeld's and Voronoi's, in our DFT code", "nearest_atoms_of_the_replaced_atom_Å": {"P": [2.36, 2.36, 2.36, 2.36]}, "by_charge": {"0": {"nearest_atoms_Å": {"P": [2.47, 2.48, 2.48, 2.48]}, "guest_off_its_site_Å": 0.03, "largest_move_of_a_host_atom_Å": 0.13, "the_cell's_moment_μB": 0, "highest_filled_orbital": {"eV": -0.15, "percent_on_the_guest": 1}, "lowest_empty_orbital": {"eV": 2.74, "percent_on_the_guest": 1}}}}}, "structure": {"host": {"relaxed_in": "r²SCAN", "relaxed_by": "our DFT code", "cell": {"a": 5.452}, "sites": [["Ga", "4a", 0, 0, 0], ["P", "4c", 0.25, 0.25, 0.25]], "starting_structure": "a measured one from the Crystallography Open Database"}, "defect_in_r²SCAN": {"supercell_vectors_Å": [[-8.178, 0.0, 8.178], [0.0, 8.178, 8.178], [-8.178, 8.178, 0.0]], "the_16_nearest_atoms_from_the_guest_by_charge_Å": {"0": [["P", 1.46, 1.4, 1.45], ["P", -1.45, 1.41, -1.46], ["P", 1.43, -1.47, -1.43], ["P", -1.42, -1.48, 1.43], ["Ga", 0.01, 2.71, 2.75], ["Ga", -2.75, 2.71, 0.0], ["Ga", 0.0, 2.71, -2.75], ["Ga", 2.75, 2.7, 0.0], ["Ga", -2.74, -0.04, 2.74], ["Ga", 2.74, -0.04, -2.74], ["Ga", -2.74, -0.05, -2.75], ["Ga", 2.75, -0.05, 2.74], ["Ga", -2.73, -2.78, 0.0], ["Ga", 0.0, -2.78, -2.74], ["Ga", 0.01, -2.78, 2.74], ["Ga", 2.74, -2.78, 0.0]]}}}, "notes": {"on all the methods": ["Charges from +2 to −2 were calculated, in a supercell of 54 atoms whose images lie 11.6 Å apart. There, at one mean-value k-point, away from Γ, VASP relaxed 20 defect structures with PBEsol, and then, with r²SCAN, the best at each charge that the defect held. A relaxation stops, often at its first step in the second functional, once it is predicted to gain under 4 meV more in the first or 8 meV in the second (16 after its first step), and that gain is counted. One that runs out of steps may have up to 50 meV left. The size correction (after Kumagai and Oba) uses a static permittivity of 11.4. Of the structures in PBEsol, 4 began from random distortions, at a charge of 0. Where PBEsol left other forms near the best there, the lowest few were relaxed in r²SCAN too. That stage found no clearly lower state that is counted.", "An electron that might trap itself beside it wasn't sought.", "Only the nearest neighbours are listed, so longer bonds may be left out.", "Every value leaves out spin–orbit coupling, which in r²SCAN narrows the host's gap by 0.03 eV (1%).", "The host was relaxed with its symmetry kept. On a coarser k-mesh that both codes took, VASP's gap with the supercell's PAW files differs from our DFT code's in HSE06 by +0.000 eV (+0.0%), and in DD-RSH-CAM by +0.011 eV (+0.5%).", "DD-RSH-CAM's share of exact exchange comes from the electronic permittivity in r²SCAN, and wasn't made self-consistent. Fitted to the screening in the random-phase approximation on r²SCAN's bands, its inverse range is 1.25 Å⁻¹.", "The search can still miss a lower structure. In 91 settled defects of a random sample, twelve further random starting structures at each charge that they held lowered the least energy at some Fermi level by over 0.1 eV in 11, in r²SCAN's first supercell. The median of those falls was 0.4 eV (17% of the gap), and the largest 1.9 eV. Counting unstable charges too, 27 of 424 states fell by over 0.1 eV. This record's values include no such further random structures.", "To scale any error here, 0.1 eV is 4.4% of this crystal's gap in HSE06. The tests and other runs of ours that the methods' notes cite mostly used earlier builds of the programs."], "on r²SCAN": ["Aligned by the mean electrostatic potential, HSE06's valence-band top lies 0.25 eV below r²SCAN's, and its conduction-band bottom 0.16 eV above r²SCAN's, whose gap is 1.85 eV with the supercell's settings. Unless it is said below, a deep level stays put while those edges move, so its depth changes by that edge's shift.", "With r²SCAN, VASP also relaxed the states that are stable or nearly so in a larger supercell, of 128 atoms whose images lie 15.4 Å apart, and corrected them likewise. That changed their energies by −0.03 eV at 0. The results include those changes, while the structures are the first cell's. Any other charge takes the change of the nearest one that was repeated. Counting from the valence-band top, the first cell alone gave no level in the gap.", "The defect is neutral at every Fermi level, with no level in the gap.", "At a charge of 0, it has 4 P at 2.50 Å, where Ga had 4 P at 2.36 Å.", "With the Fermi level at the valence-band top, the formation energy is 2.34 eV at a charge of +2. By these runs that charge is never stable, and in a larger cell the defect may not keep it.", "The chemical potentials rest on energies at 0 K in r²SCAN, by our DFT code, of the elements, the host and any competing phases, each relaxed within its symmetry and searched for lower magnetic states in small cells. Those phases were picked from lists of known and predicted crystals by earlier calculations and learned potentials' estimates, so one may have been missed. Unmeasured cells that seem to be only the host with a little of the guest weren't counted.", "The formation energy depends only on the difference between the two chemical potentials, and other pairs may give the same."], "on HSE06": ["Our DFT code then relaxed the perfect cell and two of the defect's structures in HSE06, on the same lattice. The perfect cell's atoms hardly moved. The valence-band top is the perfect cell's highest level, moved by HSE06's step from its k-point to the true top, and the gap of 2.3 eV is HSE06's by our DFT code.", "At each structure's end our DFT code searched for a lower electronic state, with the net spin free. The atoms were held in that search, so it can miss a state that is lower only once they have moved. For the states that count it found none more than 0.03 eV lower.", "With r²SCAN, VASP also relaxed the states that are stable or nearly so in a larger supercell, of 128 atoms whose images lie 15.4 Å apart, and corrected them likewise. That changed their energies by −0.03 eV at 0. HSE06 wasn't run in that cell, and its energies at those charges are given the same changes. Any other charge takes the change of the nearest one that was repeated.", "The defect is neutral at every Fermi level, with no level found in the gap. No positive state was found to be stable in the gap. No negative state was found to be stable in the gap.", "Counting from the valence-band top, the study from r²SCAN's energies, in the same gap, has no level in the gap.", "At a charge of 0, it has 4 P at 2.48 Å, where Ga had 4 P at 2.36 Å.", "The defect's own relaxation in HSE06 gained 0.01 eV at +2 and 0.01 eV at 0."], "on DD-RSH-CAM": ["Our DFT code then relaxed the perfect cell and two of the defect's structures in DD-RSH-CAM, on the same lattice. The perfect cell's atoms hardly moved. The valence-band top is the perfect cell's highest level, moved by DD-RSH-CAM's step from its k-point to the true top, and the gap of 2.3 eV is DD-RSH-CAM's by our DFT code. DD-RSH-CAM's share of exact exchange falls from 100% at short range to 11% at long range, which is the inverse of the crystal's electronic permittivity, and is half way between at 0.4 Å.", "At each structure's end our DFT code searched for a lower electronic state, with the net spin free. The atoms were held in that search, so it can miss a state that is lower only once they have moved. For the states that count it found none more than 0.03 eV lower.", "With r²SCAN, VASP also relaxed the states that are stable or nearly so in a larger supercell, of 128 atoms whose images lie 15.4 Å apart, and corrected them likewise. That changed their energies by −0.03 eV at 0. DD-RSH-CAM wasn't run in that cell, and its energies at those charges are given the same changes. Any other charge takes the change of the nearest one that was repeated.", "The defect is neutral at every Fermi level, with no level found in the gap. No positive state was found to be stable in the gap. No negative state was found to be stable in the gap.", "Counting from the valence-band top, the study from r²SCAN's energies, in HSE06's gap of 2.3 eV, has no level in the gap.", "At a charge of 0, it has 4 P at 2.47 Å, where Ga had 4 P at 2.36 Å.", "The defect's own relaxation in DD-RSH-CAM gained 0.02 eV at +2 and 0.01 eV at 0."]}, "run_times": ["HSE06 single point, with a search for lower states, in our DFT code (54 atoms): 87 s on 8 vCPUs (AMD EPYC).", "HSE06 relaxation, with a search for lower states, in our DFT code, 3 runs (54 atoms): 44 to 137 s each on 8 vCPUs (AMD EPYC).", "HSE06 band edges of the host in our DFT code (2 atoms): 6 s on 16 vCPUs (AMD EPYC).", "DD-RSH-CAM single point, with a search for lower states, in our DFT code (54 atoms): 125 s on 8 vCPUs (AMD EPYC).", "DD-RSH-CAM relaxation, with a search for lower states, in our DFT code, 3 runs (54 atoms): 57 to 215 s each on 8 vCPUs (AMD EPYC, Intel Xeon).", "DD-RSH-CAM band edges of the host in our DFT code (2 atoms): 6 s on 16 vCPUs (AMD EPYC).", "HSE06 single point of a reference in our DFT code, 2 runs (1 to 4 atoms): 15 to 23 s each on 8 vCPUs (AMD EPYC).", "r²SCAN single point, with a search for lower states, in our DFT code, 2 runs (54 atoms): 28 to 30 s each on 8 vCPUs (AMD EPYC).", "r²SCAN single point of a reference in our DFT code, 2 runs (1 to 4 atoms): 4 to 6 s each on 8 vCPUs (AMD EPYC)."]}